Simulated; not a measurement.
{"material": "amorphous SiO₂/largely crystalline HfO₂ with an oxide layer of 75% Sn and 25% Ti", "family": "dipole layers between amorphous silica and largely crystalline hafnia", "design": {"dopant": "Ti", "codopant": "Sn", "share": 75}, "added_cations_1e14_per_cm2": {"Sn": 5.44, "Ti": 1.81}, "method": "Learned potentials made this structure. NEP89 quenched the two films, and PET-MAD relaxed them, and then, with every mass set to 25 u, melted the middle of the stack at 5000 K, held it at 3200 K for 4.5 ps, cooled it to 1400 K in 9 ps and then to 100 K, and relaxed it. r²SCAN at 500 eV (PAW, Γ point, dipole correction) then relaxed it for up to 12 steps, towards 0.12 eV/Å. Atoms tagged 0 stayed where the potentials put them, and those tagged 2 moved as one body. The undoped stacks' and crystalline oxides' values were calculated beforehand in the DFT code, with the same PAW files. A threshold shift is the vacuum step of a blank, which is the same stack with a layer of HfO₂, less this stack's.", "check_against_measurements": "This method missed its check: for six elements, differences between mean shifts were 0.32 V off, where 0.25 was allowed and predicting no change gives 0.44. That supports a large change's direction, and not its size. The other quantities are unchecked. No measured shift was compared for Sn. Measured with Ti alone, in other stacks: about +0.25 V for 1 nm of its oxide (Maeng et al., Applied Physics Letters 96, 082905, 2010).", "limits": "There is no silicon channel, gate metal or fixed charge, and the layer was put at the interface by hand. The potentials have no explicit long-range electrostatics. PET-MAD's energies favour large dipoles more than r²SCAN's do, so it probably exaggerates differences between layers. The slab's free faces can set its gap. The melt's height is fixed by an assumed volume for each oxide, which the added thickness mostly repeats.", "note": "This is one small glass. Its step scatters from glass to glass by 0.6 to 1.2 V, depending on the layer, so only the mean of many is a prediction. A state's shares are as the DFT code divides it among the atoms, and another division would give other shares.", "zero_of_the_shifts": "The blank only adds HfO₂ to HfO₂, which should shift nothing, yet its vacuum step lies 0.26 ± 0.05 V from that of the stack with no layer, for an unknown cause. So the zero of these shifts is unsure by about that much, and those from the blank were mostly more negative than the measured ones. This layer's mean shift is negative from the blank and positive from the stack with no layer, so the calculation doesn't show which way it moves a threshold.", "threshold_shift_of_all_cells_V": {"mean": -0.177, "standard_error": 0.064, "cells": 120, "mean_from_the_stack_with_no_layer": 0.059}, "r2SCAN": {"vacuum_step_hafnia_less_silica_eV": -1.926, "slab_gap_eV": 3.177, "highest_filled_state_shares": {"O": 0.95, "Si": 0.0, "Hf": 0.03, "Ti": 0.0, "Sn": 0.01}, "lowest_empty_state_shares": {"O": 0.58, "Si": 0.0, "Hf": 0.09, "Ti": 0.0, "Sn": 0.32}, "threshold_shift_V": 1.042, "largest_force_left_eV_per_angstrom": 0.079, "dopants": {"Sn": {"effective_coordination_number": 5.07, "oxygen_bond_angstrom": 2.03, "share_of_its_oxygens_on_Si": 0.0, "share_of_its_oxygens_on_Hf": 0.89}, "Ti": {"effective_coordination_number": 3.99, "oxygen_bond_angstrom": 1.842, "share_of_its_oxygens_on_Si": 0.5, "share_of_its_oxygens_on_Hf": 0.25}}, "Si_O_Si_bridges": 46, "oxygens_on_one_Si": 4, "O_O_bonds": 0}, "structure_from_the_learned_potentials": {"cell_angstrom": [10.5, 10.5, 29.0], "elements": "O Si O O O O Si O O O Si O O Si O O Si Si Si O O Si O O O Si Si O Si O O O Si O O Si Si O O Si O Si O Si O O O O Si Si O O Si O O Si O O Si O O O O O O O Si O O O Si O O O Hf O O O O O Hf O O Hf O O Hf O O O Hf O O O Hf O O O Hf O Hf O O O O O O O O O O O Hf O O Hf Hf Hf O O Hf O O Hf Hf Hf Hf Hf Hf Hf O O O Hf Hf Hf O O O O O O Hf O Ti Sn O O O O O O O O O O O Sn O Ti O O Sn O Sn O Sn Sn", "tags": "010010001011001101110100101100110100100110001000000100100001011101101111112212221112112212212112212111222112122222112122222121222111111121111212111111111111111111111111", "positions_angstrom": [[7.891, 5.193, 6.236], [9.343, 1.442, 10.409], [6.822, 0.282, 7.966], [1.609, 0.13, 7.917], [1.937, 1.573, 10.166], [0.536, 1.276, 5.795], [8.693, 3.921, 6.9], [8.406, 7.182, 7.938], [3.397, 9.083, 11.782], [0.491, 7.145, 7.83], [8.44, 5.05, 9.83], [7.877, 1.764, 9.782], [2.058, 3.404, 5.286], [9.74, 7.282, 8.876], [9.628, 6.161, 9.989], [6.994, 8.841, 9.856], [4.563, 2.6, 8.175], [2.282, 8.004, 11.307], [2.026, 5.061, 11.352], [6.954, 5.634, 9.599], [5.439, 8.671, 7.67], [9.841, 9.031, 11.174], [3.94, 5.146, 5.148], [1.858, 6.798, 5.557], [2.214, 5.245, 9.711], [4.308, 0.776, 5.846], [5.826, 5.878, 10.729], [0.548, 4.885, 11.989], [6.03, 9.64, 8.82], [7.02, 7.79, 5.763], [6.35, 7.1, 11.776], [3.982, 1.164, 11.783], [7.302, 1.797, 8.232], [9.85, 8.704, 9.59], [4.41, 7.724, 5.402], [0.564, 7.515, 6.234], [6.982, 8.585, 11.47], [9.622, 7.086, 5.606], [4.414, 2.258, 5.098], [3.194, 2.302, 10.912], [9.522, 0.092, 11.245], [1.221, 1.483, 8.719], [6.127, 2.892, 8.273], [3.434, 6.524, 5.884], [6.695, 3.726, 16.547], [3.928, 3.719, 7.22], [5.436, 10.142, 5.489], [4.317, 1.161, 7.438], [8.194, 6.815, 6.357], [3.628, 3.622, 5.632], [8.135, 2.38, 6.948], [0.791, 8.553, 11.729], [0.884, 2.815, 6.216], [3.536, 6.479, 7.494], [10.156, 1.424, 9.018], [1.424, 10.497, 6.295], [8.848, 4.271, 8.461], [2.868, 0.084, 5.558], [5.616, 8.594, 6.053], [9.948, 2.436, 11.518], [0.703, 9.109, 5.976], [5.696, 4.78, 11.872], [2.778, 3.641, 11.733], [4.837, 10.212, 9.776], [10.112, 3.799, 6.127], [4.093, 2.777, 9.676], [3.157, 6.452, 9.087], [1.507, 2.741, 7.732], [4.564, 6.341, 9.874], [8.527, 8.439, 11.954], [4.532, 10.175, 11.385], [2.462, 7.817, 9.683], [5.744, 1.235, 15.852], [4.793, 9.376, 18.268], [10.091, 0.633, 22.373], [8.344, 10.017, 22.086], [8.634, 6.141, 17.981], [6.592, 9.695, 23.898], [8.342, 7.293, 21.894], [8.339, 2.043, 21.887], [10.129, 9.976, 18.548], [5.958, 9.712, 12.086], [1.364, 8.774, 17.972], [4.84, 8.547, 23.475], [10.102, 6.093, 20.225], [7.239, 9.082, 15.663], [1.34, 8.549, 23.479], [1.34, 4.77, 22.089], [4.014, 1.595, 17.992], [4.84, 10.018, 22.083], [8.34, 3.294, 23.473], [6.634, 6.168, 19.946], [8.341, 4.768, 22.086], [5.156, 3.926, 18.847], [1.193, 3.617, 15.778], [3.092, 2.002, 23.842], [3.095, 7.253, 23.851], [3.193, 7.762, 15.772], [6.591, 5.882, 22.377], [3.119, 0.854, 20.243], [8.342, 7.551, 19.674], [1.492, 5.463, 15.485], [4.838, 4.77, 22.087], [6.587, 7.254, 23.846], [6.59, 2.002, 23.84], [10.296, 3.356, 14.316], [1.5, 3.647, 18.064], [4.837, 7.294, 21.891], [2.894, 6.081, 20.308], [4.838, 2.043, 21.886], [10.087, 2.001, 23.845], [1.34, 10.018, 22.086], [3.09, 0.633, 22.371], [1.337, 7.296, 21.896], [8.116, 3.835, 19.028], [8.256, 7.481, 16.088], [8.342, 8.546, 23.477], [1.385, 7.23, 16.367], [3.089, 9.695, 23.899], [1.337, 2.046, 21.889], [4.839, 3.294, 23.472], [10.092, 9.693, 23.902], [10.088, 7.251, 23.855], [1.387, 7.487, 19.818], [10.09, 5.884, 22.38], [1.433, 2.226, 19.724], [1.339, 3.296, 23.475], [6.592, 0.631, 22.371], [3.089, 5.884, 22.379], [4.735, 2.195, 19.811], [8.733, 8.683, 17.919], [5.213, 5.605, 14.458], [3.015, 8.685, 20.02], [10.091, 4.744, 18.625], [3.174, 4.887, 18.699], [4.977, 7.893, 19.701], [6.59, 4.442, 23.9], [2.832, 2.52, 15.476], [4.287, 6.613, 18.263], [10.238, 3.251, 19.965], [6.778, 8.702, 19.959], [10.09, 4.442, 23.902], [4.556, 2.681, 16.4], [3.088, 4.442, 23.902], [6.632, 5.491, 13.416], [8.408, 3.263, 15.458], [1.298, 6.162, 18.183], [9.791, 3.874, 16.781], [10.16, 8.652, 20.04], [7.817, 3.986, 13.713], [8.401, 4.421, 11.291], [8.5, 0.827, 18.099], [3.044, 3.405, 20.115], [3.862, 4.654, 16.726], [2.527, 6.514, 11.965], [6.557, 1.356, 20.161], [10.189, 7.817, 15.679], [8.432, 2.038, 19.786], [8.658, 1.338, 15.396], [9.665, 3.857, 12.531], [6.448, 6.59, 16.9], [7.766, 6.583, 14.366], [7.352, 0.324, 16.435], [10.048, 0.778, 20.202], [6.76, 5.03, 18.193], [1.326, 0.768, 18.262], [3.022, 10.136, 18.498], [4.602, 6.464, 16.148]]}, "structure_after_r2SCAN": {"cell_angstrom": [10.5, 10.5, 29.0], "elements": "O Si O O O O Si O O O Si O O Si O O Si Si Si O O Si O O O Si Si O Si O O O Si O O Si Si O O Si O Si O Si O O O O Si Si O O Si O O Si O O Si O O O O O O O Si O O O Si O O O Hf O O O O O Hf O O Hf O O Hf O O O Hf O O O Hf O O O Hf O Hf O O O O O O O O O O O Hf O O Hf Hf Hf O O Hf O O Hf Hf Hf Hf Hf Hf Hf O O O Hf Hf Hf O O O O O O Hf O Ti Sn O O O O O O O O O O O Sn O Ti O O Sn O Sn O Sn Sn", "tags": "010010001011001101110100101100110100100110001000000100100001011101101111112212221112112212212112212111222112122222112122222121222111111121111212111111111111111111111111", "positions_angstrom": [[7.891, 5.193, 6.236], [9.338, 1.426, 10.367], [6.822, 0.282, 7.966], [1.609, 0.13, 7.917], [1.921, 1.568, 10.172], [0.536, 1.276, 5.795], [8.693, 3.921, 6.9], [8.406, 7.182, 7.938], [3.365, 9.079, 11.761], [0.491, 7.145, 7.83], [8.402, 5.073, 9.796], [7.867, 1.762, 9.78], [2.058, 3.404, 5.286], [9.74, 7.282, 8.876], [9.606, 6.161, 9.988], [6.988, 8.835, 9.856], [4.563, 2.6, 8.175], [2.242, 8.005, 11.3], [2.005, 5.055, 11.339], [6.925, 5.66, 9.521], [5.439, 8.671, 7.67], [9.816, 9.039, 11.188], [3.94, 5.146, 5.148], [1.858, 6.798, 5.557], [2.217, 5.244, 9.704], [4.308, 0.776, 5.846], [5.788, 5.91, 10.635], [0.517, 4.886, 11.973], [6.03, 9.64, 8.82], [7.02, 7.79, 5.763], [6.332, 7.061, 11.73], [3.975, 1.16, 11.784], [7.302, 1.797, 8.232], [9.835, 8.699, 9.608], [4.41, 7.724, 5.402], [0.564, 7.515, 6.234], [6.953, 8.559, 11.465], [9.622, 7.086, 5.606], [4.414, 2.258, 5.098], [3.182, 2.296, 10.909], [9.52, 0.109, 11.257], [1.221, 1.483, 8.719], [6.127, 2.892, 8.273], [3.434, 6.524, 5.884], [6.442, 3.467, 16.389], [3.928, 3.719, 7.22], [5.436, 10.142, 5.489], [4.317, 1.161, 7.438], [8.194, 6.815, 6.357], [3.628, 3.622, 5.632], [8.135, 2.38, 6.948], [0.76, 8.552, 11.756], [0.884, 2.815, 6.216], [3.536, 6.479, 7.494], [10.147, 1.38, 8.98], [1.424, 10.497, 6.295], [8.848, 4.271, 8.461], [2.868, 0.084, 5.558], [5.616, 8.594, 6.053], [9.959, 2.493, 11.394], [0.703, 9.109, 5.976], [5.567, 4.748, 11.695], [2.749, 3.634, 11.729], [4.832, 10.207, 9.774], [10.112, 3.799, 6.127], [4.078, 2.768, 9.672], [3.117, 6.481, 9.07], [1.507, 2.741, 7.732], [4.536, 6.466, 9.84], [8.496, 8.45, 11.961], [4.51, 10.166, 11.377], [2.382, 7.822, 9.676], [5.455, 0.964, 15.628], [4.533, 9.154, 18.11], [9.81, 0.399, 22.179], [8.062, 9.782, 21.892], [8.36, 5.925, 17.811], [6.31, 9.46, 23.704], [8.061, 7.059, 21.7], [8.058, 1.809, 21.693], [9.858, 9.75, 18.368], [5.922, 9.676, 12.085], [1.104, 8.554, 17.809], [4.559, 8.313, 23.281], [9.825, 5.872, 20.047], [6.991, 8.872, 15.482], [1.059, 8.315, 23.285], [1.058, 4.536, 21.895], [3.774, 1.388, 17.794], [4.559, 9.784, 21.89], [8.059, 3.06, 23.279], [6.338, 5.959, 19.75], [8.06, 4.534, 21.892], [4.891, 3.736, 18.717], [0.967, 3.413, 15.652], [2.81, 1.768, 23.648], [2.814, 7.019, 23.657], [2.952, 7.562, 15.584], [6.309, 5.648, 22.184], [2.854, 0.631, 20.045], [8.051, 7.344, 19.509], [1.254, 5.258, 15.34], [4.557, 4.535, 21.893], [6.306, 7.02, 23.652], [6.308, 1.768, 23.646], [10.079, 3.198, 14.189], [1.24, 3.426, 17.877], [4.556, 7.06, 21.697], [2.625, 5.855, 20.114], [4.557, 1.809, 21.692], [9.806, 1.767, 23.651], [1.059, 9.784, 21.892], [2.809, 0.399, 22.178], [1.056, 7.062, 21.702], [7.84, 3.638, 18.883], [8.001, 7.277, 15.957], [8.061, 8.312, 23.283], [1.141, 7.03, 16.196], [2.808, 9.461, 23.705], [1.056, 1.812, 21.695], [4.558, 3.06, 23.278], [9.811, 9.459, 23.708], [9.807, 7.017, 23.661], [1.115, 7.264, 19.636], [9.809, 5.65, 22.186], [1.165, 2.006, 19.529], [1.058, 3.062, 23.281], [6.311, 0.397, 22.177], [2.808, 5.65, 22.185], [4.469, 1.984, 19.621], [8.418, 8.491, 17.778], [5.019, 5.389, 14.302], [2.742, 8.464, 19.853], [9.814, 4.537, 18.454], [2.908, 4.657, 18.513], [4.701, 7.657, 19.529], [6.308, 4.208, 23.706], [2.548, 2.257, 15.296], [3.992, 6.399, 18.061], [9.962, 3.018, 19.764], [6.488, 8.482, 19.826], [9.808, 4.207, 23.708], [4.287, 2.426, 16.159], [2.807, 4.208, 23.708], [6.474, 5.31, 13.287], [8.16, 3.049, 15.288], [1.015, 5.944, 17.997], [9.526, 3.638, 16.628], [9.89, 8.432, 19.857], [7.602, 3.796, 13.57], [8.311, 4.461, 11.27], [8.254, 0.648, 17.878], [2.767, 3.175, 19.927], [3.612, 4.408, 16.541], [2.498, 6.512, 11.95], [6.297, 1.146, 19.955], [9.934, 7.636, 15.571], [8.161, 1.823, 19.588], [8.376, 1.13, 15.147], [9.606, 3.856, 12.447], [6.18, 6.371, 16.725], [7.616, 6.386, 14.232], [7.098, 0.127, 16.223], [9.756, 0.55, 20.005], [6.485, 4.8, 18.006], [1.063, 0.545, 18.08], [2.765, 9.913, 18.323], [4.334, 6.24, 15.96]]}, "run_times": ["melt and quench of 2 cells with the learned potential PET-MAD, 64 runs (168 atoms): 2,033 to 5,583 s each on 4 vCPUs (AMD EPYC, Intel Xeon).", "r²SCAN relaxation, 127 runs (168 atoms): 109 to 1,089 s each on 16 vCPUs (AMD EPYC, Intel Xeon).", "HSE06 single point, 3 runs (168 atoms): 490 to 1,494 s each on 16 vCPUs (AMD EPYC, Intel Xeon)."]}